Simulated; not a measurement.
{"formula": "Ti4O3F9", "space_group": "C2", "property": "a calculation that gave no result", "of": {"calculation": "a fit to the energies of spin orders", "settings": {"transition": "Curie"}}, "method": {"name": "a fit to the energies of spin orders, for the crystal as relaxed in r²SCAN+U (U = 1.4 eV on Ti)", "program": "The DFT code for the ground state"}, "notes": ["Those differ slightly, which adds to the error of any difference between the runs, and can by itself fail a check.", "The remaining notes are on the crystal's structure and ground state.", "In our tests on five chlorides and bromides, the gap in r²SCAN with a U was up to 1.5 eV too narrow. We have tested no fluoride, whose gap may be several eV too narrow.", "r²SCAN+U can choose the wrong magnetic order, or give one to a crystal that really has none.", "A U can give moments to a compound with one d electron that really has none, as it does the metal SrVO₃, and VO₂, whose ions really pair."], "caution": "The crystal's structure or ground state is in some doubt; see the notes after the results.", "structure": {"cell": {"a": 9.182, "b": 5.339, "c": 9.423, "beta": 109.46}, "sites": [["Ti", "4c", 0.1097, 0, 0.8804], ["Ti", "4c", 0.1213, 0.4674, 0.3635], ["O", "2a", 0, 0.924, 0], ["O", "4c", 0.0361, 0.2154, 0.2555], ["F", "2b", 0, 0.4487, 0.5], ["F", "4c", 0.0364, 0.7085, 0.7472], ["F", "4c", 0.2868, 0.7823, 0.998], ["F", "4c", 0.2163, 0.794, 0.4926], ["F", "4c", 0.2519, 1.0655, 0.7492]], "relaxed_in": "r²SCAN+U (U = 1.4 eV on Ti)", "starting_structure": "a guess, made by putting other elements into another crystal's structure, and relaxing or resizing it with learned potentials"}, "ground_state": {"method": "r²SCAN+U", "program": "dft", "energy_above_hull_meV_per_atom": 16, "magnetic_order": "ferromagnetic", "kind_of_order_is_decided_in_this_method": false}, "notes_on_the_results": {"notes": ["The calculation in r²SCAN+U (U = 1.4 eV on Ti) gave no ordering temperature. The couplings were to be fitted to the energies of collinear orders. 15 runs were made, in cells of up to 32 atoms, of which 6 are left out, for moments that changed their sizes or directions. The k-meshes have 48 to 96 points. That leaves too few to fix the couplings, so there are no values. Spins that turn over or change size with their order don't follow a Heisenberg model.", "The remaining notes are on the crystal's structure and ground state.", "The crystal's relaxation moved far from the starting structure.", "The magnetic order is undecided, since the lowest states are too close to rank with confidence.", "The gap depends on the order: in r²SCAN+U and on the same k-points, another state, with opposed spins and no net moment, has a gap that is 0.33 eV wider."]}, "run_times": {"this_calculation": ["r²SCAN+U single point, 13 runs (spin-polarised): from 13 s (16 atoms, 96 k-points) to 3.2 min (32 atoms, 48 k-points) on 16 vCPUs (AMD EPYC), summing to 9.3 min.", "r²SCAN+U single point, 4 runs (32 atoms, 48 k-points, spin-polarised): 89 s to 8.6 min each on 16 vCPUs (AMD EPYC), summing to 14 min.", "Together these used 6.3 vCPU-hours."]}}